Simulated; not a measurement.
{"formula": "Fr2NaMoCl6", "space_group": "Fm-3m", "property": "magnetocrystalline anisotropy and orbital moments", "method": {"name": "r²SCAN with spin–orbit coupling, in the projected form, by second variation", "program": "dft", "known_error": "On insulators with first-row d³ or high-spin d⁵ ions in our tests, it missed the measured anisotropy by up to 0.35 meV per magnetic atom. On eight of those in the DFT code, second variation missed by up to 0.13 meV, which was half of that crystal's measured value, and gave the wrong sign for one with a tiny anisotropy. r²SCAN has no unique form for spins that can tilt. On 60 random magnets with small cells, in the DFT code but with older PAW data and coarser k-meshes, the spin–orbit part in its multicollinear form, which we trust less, differed from the projected form's by a median of 21%, and had the other sign for 6. In the projected form, second variation came within 10% of self-consistent runs for 56 of the 58 of those that had both."}, "notes": ["Spin–orbit coupling is added to the collinear state by second variation. In r²SCAN the spin moments within atomic spheres are Mo ±2.08 μB. This calculation leaves out the U, so its moments and gap differ from the ground state's. Without spin–orbit coupling, and on a rough k-mesh, the gap is about 2.6 eV.", "With so heavy an element, second variation can be a third off a self-consistent result.", "With 4d and 5d ions we have set three insulators against measurements, whose sizes are uncertain by a factor of two or three. For SrRu₂O₆ and NaOsO₃ r²SCAN gave the measured easy axis, but a smaller size, by up to about five times, or fifteen with canting left out. For (NH₄)₂ReF₆, with rubidium standing in for its ammonium, it gave about twice the size that a powder's susceptibility suggests, and the other sign.", "The anisotropy is for 0 K, and includes the dipolar energy. We haven't tested the orbital moments against measurements.", "The remaining notes are on the crystal's structure and ground state.", "Nearly all the compounds of Fr from which the hull is built are copies of like elements' compounds, so a missing competing phase is likelier than usual.", "r²SCAN+U+rVV10 can choose the wrong magnetic order, or give one to a crystal that really has none."], "caution": "The crystal's structure or ground state is in some doubt; see the notes after the results.", "structure": {"cell": {"a": 10.448}, "sites": [["Fr", "8c", 0.25, 0.25, 0.25], ["Na", "4a", 0, 0, 0], ["Mo", "4b", 0.5, 0.5, 0.5], ["Cl", "24e", 0.2629, 0, 0]], "relaxed_in": "r²SCAN+U+rVV10 (U = 2.7 eV on Mo)", "starting_structure": "a guess, made by putting other elements into another crystal's structure, with its cell estimated from like compounds, by learned potentials and a fit to DFT's volumes"}, "values": {"anisotropy_constant_MJ_per_m3": 0.0021, "anisotropy_energy_meV_per_magnetic_atom": 0.0037, "easy_axis": "c", "direction_is_clear_of_the_known_error": false, "orbital_moments_μB": {"spins along c": {"Mo": -0.054}, "spins along a": {"Mo": -0.054}}}, "ground_state": {"method": "r²SCAN+U+rVV10", "program": "dft", "energy_above_hull_meV_per_atom": 0, "magnetic_order": "antiferromagnetic"}, "notes_on_the_results": {"notes": ["In the calculated order, spins are opposed in 2/3 of the Mo–Mo pairs at 7.39 Å and in none at 10.45 Å. The real crystal's pattern can be another.", "The easy axis comes out as c. Spins at right angles to it, along a, cost 0.0037 meV per magnetic atom more, so K = 0.0021 MJ/m³, to within about 0.0003 from the k-points and their smearing. K is less than semilocal functionals usually miss by in an insulator, so which direction is easier isn't settled. The order has less symmetry than the crystal, and this is for the domain whose spins are reversed by the shortest step along [011] and kept by that along [110].", "In meV per magnetic atom, the energy along a less that along c is made of +0.0092 from spin–orbit coupling in second variation and −0.0055 from the dipolar fields between the atoms (without a sample's shape). Half the change in each element's spin–orbit energy is Fr +0.0006, Na +0.0000, Mo +0.0088, Cl −0.0001. That splits what two elements cause together equally between them, and would add up to the first part if second order were exact.", "Orbital moments are means over a site's atoms, projected on orthogonalised (Löwdin) atomic orbitals, in second variation, and positive where parallel to the atom's spin.", "The dipolar part is summed over the spin density of the run without spin–orbit coupling. It leaves out each atom's field on itself, taking an atom to be all the points that lie nearest to it. With touching spheres as the atoms, it would be −0.0056 meV per magnetic atom, in place of −0.0055.", "In its projected form, r²SCAN sees the spin density only along the direction that is being tested, so a tilt of the spins away from that direction has no exchange field.", "The finest k-mesh has 216 points, with a smearing of 0.05 eV. The directions are compared by their free energies at that smearing. The PAW data and the cutoff, of 495 eV, are the defaults of the DFT code.", "The remaining notes are on the crystal's structure and ground state.", "The spins lie 7.4 Å or more apart and hardly couple, so they would be paramagnetic at all but the lowest temperatures.", "The gap in r²SCAN+U+rVV10 may be too narrow, but a U on Mo or W can also open a gap in a crystal that is really a metal."]}, "run_times": {"this_property": ["r²SCAN single point (20 atoms, 3×3×3 k-mesh, spin-polarised): 15 s on 8 vCPUs (Intel Xeon).", "NumPy and SciPy, dipolar sum over the spin density: 17 s on 8 vCPUs (Intel Xeon).", "r²SCAN single point with force-theorem magnetic anisotropy, continued from the converged state (20 atoms, 3×3×3 k-mesh, 6×6×6 k-mesh for the non-self-consistent bands, spin-polarised): 3.3 min on 8 vCPUs (Intel Xeon).", "Together these used 31 vCPU-minutes."]}}